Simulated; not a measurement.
{"series": "Light atoms in amorphous Mo₂C", "what_changes": "the guest", "about": "These values are gathered from the members' own records, and the series may have further members that aren't given here. A pair of members is compared in the methods that have both. The methods disagree on it if two put it in opposite orders, each by more than any stated margin, and it's otherwise too close to tell if one is within that margin. Signs are counted likewise. A percentage is null where the mean size is within the margin. Agreement between methods doesn't show that they're right.", "quantities": [{"quantity": "the solution energy at a cell's lowest site, from the element's gas (or diamond, or α-boron), in eV", "methods_and_checks": ["Plane-wave PAW DFT in VASP 6.6.1, as means over periodic cells of 100 to 120 atoms that learned potentials quenched. The learned potential PET-MAD-S 1.6 mapped the guest's sites and hops. r²SCAN chose among them, and relaxed the lowest site and the highest saddle. PBEsol and RPBE are single points on those structures, scaled to their own volumes of the host, and may themselves prefer others. No value includes vibrations, and the search can miss a lower site or chain. Between the cells of one glass, the activation energy of diffusion has a standard deviation of about 15%. The solution energy's is 0.06 eV for H in alloys and 0.2 eV in nitrides and carbides (of a typical 0.4 eV), 0.2 to 0.3 eV for N, O and F (about 10%), 0.3 to 0.4 eV for B, C and Cl (35 to 50%), and 0.2, 0.45 and 0.7 eV for He, S and Ar (about 20%). Br's is 0.7 eV, as large as its typical value. A smaller difference between two hosts may be chance. This sort of case hasn't been checked against measurements. For H in metallic glasses, the same calculation mostly gave barriers that were too high, by 30 to 80%, and too low a D."], "members": [{"member": "H", "r²SCAN": -0.15, "PBEsol": -0.3, "RPBE": 0.02}, {"member": "C", "note": "The chain is one on which the added C atom itself travels. Trading places with the host's own C wasn't searched, and may be easier. Its record lists doubts.", "r²SCAN": -0.32, "PBEsol": -0.39, "RPBE": -0.3}, {"member": "N", "note": "Its record lists doubts.", "r²SCAN": -1.21, "PBEsol": -1.48, "RPBE": -0.67}, {"member": "O", "note": "Its record lists doubts.", "r²SCAN": -2.61, "PBEsol": -2.63, "RPBE": -1.97}, {"member": "F", "note": "Its record lists doubts.", "r²SCAN": -2.05, "PBEsol": -1.66, "RPBE": -1.28}, {"member": "Cl", "note": "Its record lists doubts.", "r²SCAN": 0.8, "PBEsol": 0.6, "RPBE": 1.36}], "agreement": {"margin": 0.05, "all methods": {"on_each_member's_sign": {"agree": 5, "disagree": 0, "too_close_to_tell": 1}, "on_each_pair's_order": {"agree": 15, "disagree": 0}}, "PBEsol against r²SCAN": {"on_each_member's_sign": {"agree": 6, "disagree": 0}, "on_each_pair's_order": {"agree": 15, "disagree": 0}, "mean_difference": -0.0533, "mean_absolute_difference_as_percent_of_the_mean_size": 15.4, "mean_absolute_difference_in_changes_between_members_as_percent_of_their_mean_size": 16.6}, "RPBE against r²SCAN": {"on_each_member's_sign": {"agree": 5, "disagree": 0, "too_close_to_tell": 1}, "on_each_pair's_order": {"agree": 15, "disagree": 0}, "mean_difference": 0.45, "mean_absolute_difference_as_percent_of_the_mean_size": 37.8, "mean_absolute_difference_in_changes_between_members_as_percent_of_their_mean_size": 21.9}}}, {"quantity": "the activation energy of permeation: the highest saddle on the lowest endless chain, from the element's gas (or diamond, or α-boron), in eV", "methods_and_checks": ["Plane-wave PAW DFT in VASP 6.6.1, as means over periodic cells of 100 to 120 atoms that learned potentials quenched. The learned potential PET-MAD-S 1.6 mapped the guest's sites and hops. r²SCAN chose among them, and relaxed the lowest site and the highest saddle. PBEsol and RPBE are single points on those structures, scaled to their own volumes of the host, and may themselves prefer others. No value includes vibrations, and the search can miss a lower site or chain. Between the cells of one glass, the activation energy of diffusion has a standard deviation of about 15%. The solution energy's is 0.06 eV for H in alloys and 0.2 eV in nitrides and carbides (of a typical 0.4 eV), 0.2 to 0.3 eV for N, O and F (about 10%), 0.3 to 0.4 eV for B, C and Cl (35 to 50%), and 0.2, 0.45 and 0.7 eV for He, S and Ar (about 20%). Br's is 0.7 eV, as large as its typical value. A smaller difference between two hosts may be chance. This sort of case hasn't been checked against measurements. For H in metallic glasses, the same calculation mostly gave barriers that were too high, by 30 to 80%, and too low a D."], "members": [{"member": "H", "r²SCAN": 0.64, "PBEsol": 0.45, "RPBE": 0.74}, {"member": "C", "note": "The chain is one on which the added C atom itself travels. Trading places with the host's own C wasn't searched, and may be easier. Its record lists doubts.", "r²SCAN": 2.38, "PBEsol": 2.28, "RPBE": 2.21}, {"member": "N", "note": "Its record lists doubts.", "r²SCAN": 1.23, "PBEsol": 1.08, "RPBE": 1.59}, {"member": "O", "note": "Its record lists doubts.", "r²SCAN": -0.17, "PBEsol": -0.16, "RPBE": 0.37}, {"member": "F", "note": "Its record lists doubts.", "r²SCAN": 0.18, "PBEsol": 0.53, "RPBE": 0.85}, {"member": "Cl", "note": "Its record lists doubts.", "r²SCAN": 4.33, "PBEsol": 3.93, "RPBE": 4.56}], "agreement": {"margin": 0.05, "all methods": {"on_each_member's_sign": {"agree": 5, "disagree": 1}, "on_each_pair's_order": {"agree": 14, "disagree": 1}}, "PBEsol against r²SCAN": {"on_each_member's_sign": {"agree": 6, "disagree": 0}, "on_each_pair's_order": {"agree": 14, "disagree": 1}, "mean_difference": -0.08, "mean_absolute_difference_as_percent_of_the_mean_size": 13.4, "mean_absolute_difference_in_changes_between_members_as_percent_of_their_mean_size": 14.8}, "RPBE against r²SCAN": {"on_each_member's_sign": {"agree": 5, "disagree": 1}, "on_each_pair's_order": {"agree": 14, "disagree": 1}, "mean_difference": 0.288, "mean_absolute_difference_as_percent_of_the_mean_size": 23.2, "mean_absolute_difference_in_changes_between_members_as_percent_of_their_mean_size": 19.0}}}, {"quantity": "the activation energy of diffusion: the highest saddle on the lowest endless chain, over the lowest site, in eV", "methods_and_checks": ["Plane-wave PAW DFT in VASP 6.6.1, as means over periodic cells of 100 to 120 atoms that learned potentials quenched. The learned potential PET-MAD-S 1.6 mapped the guest's sites and hops. r²SCAN chose among them, and relaxed the lowest site and the highest saddle. PBEsol and RPBE are single points on those structures, scaled to their own volumes of the host, and may themselves prefer others. No value includes vibrations, and the search can miss a lower site or chain. Between the cells of one glass, the activation energy of diffusion has a standard deviation of about 15%. The solution energy's is 0.06 eV for H in alloys and 0.2 eV in nitrides and carbides (of a typical 0.4 eV), 0.2 to 0.3 eV for N, O and F (about 10%), 0.3 to 0.4 eV for B, C and Cl (35 to 50%), and 0.2, 0.45 and 0.7 eV for He, S and Ar (about 20%). Br's is 0.7 eV, as large as its typical value. A smaller difference between two hosts may be chance. This sort of case hasn't been checked against measurements. For H in metallic glasses, the same calculation mostly gave barriers that were too high, by 30 to 80%, and too low a D."], "members": [{"member": "H", "r²SCAN": 0.79, "PBEsol": 0.75, "RPBE": 0.72}, {"member": "C", "note": "The chain is one on which the added C atom itself travels. Trading places with the host's own C wasn't searched, and may be easier. Its record lists doubts.", "r²SCAN": 2.7, "PBEsol": 2.67, "RPBE": 2.51}, {"member": "N", "note": "Its record lists doubts.", "r²SCAN": 2.44, "PBEsol": 2.55, "RPBE": 2.26}, {"member": "O", "note": "Its record lists doubts.", "r²SCAN": 2.43, "PBEsol": 2.47, "RPBE": 2.34}, {"member": "F", "note": "Its record lists doubts.", "r²SCAN": 2.23, "PBEsol": 2.19, "RPBE": 2.14}, {"member": "Cl", "note": "Its record lists doubts.", "r²SCAN": 3.52, "PBEsol": 3.33, "RPBE": 3.2}], "agreement": {"margin": 0.05, "all methods": {"on_each_member's_sign": {"agree": 6, "disagree": 0}, "on_each_pair's_order": {"agree": 14, "disagree": 1}}, "PBEsol against r²SCAN": {"on_each_member's_sign": {"agree": 6, "disagree": 0}, "on_each_pair's_order": {"agree": 14, "disagree": 0, "too_close_to_tell": 1}, "mean_difference": -0.025, "mean_absolute_difference_as_percent_of_the_mean_size": 3.2, "mean_absolute_difference_in_changes_between_members_as_percent_of_their_mean_size": 11.6}, "RPBE against r²SCAN": {"on_each_member's_sign": {"agree": 6, "disagree": 0}, "on_each_pair's_order": {"agree": 14, "disagree": 0, "too_close_to_tell": 1}, "mean_difference": -0.157, "mean_absolute_difference_as_percent_of_the_mean_size": 6.7, "mean_absolute_difference_in_changes_between_members_as_percent_of_their_mean_size": 10.9}}}]}